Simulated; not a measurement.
{"formula": "HfNb8", "space_group": "C2/m", "property": "surface energy and work function", "of": {"face": "(1 1 -3)", "termination": "HfNb8, with HfNb8 at 2.36 Å beneath it as cut"}, "method": {"name": "r²SCAN on a slab", "program": "dft", "known_error": "In our r²SCAN tests, work functions were 0.2 eV too low on average and up to 0.7 (37 faces of 16 crystals), and five elements' mean surface energies within 21% of measurement; compounds' are untested."}, "notes": ["The surface stress is rough: in our test on one face of a metal, it went from 0.8 to 1.9 N/m with the mesh and the thickness.", "The cut breaks 41.2 Nb–Nb (2.82 to 3.51 Å), 8.5 Hf–Nb (2.97 to 3.32 Å) and 1.4 Hf–Hf (3.32 Å) bonds per nm², for the two new faces together.", "The slab is bare and stoichiometric. A learned potential (PET-OMat) chose its cut and starting positions, from which r²SCAN relaxed it. A reconstruction may have been missed, and no other thickness was tried.", "The values leave out spin–orbit coupling."], "structure": {"cell": {"a": 10.522, "b": 3.324, "c": 10.025, "beta": 108.67}, "sites": [["Hf", "2a", 0, 0, 0], ["Nb", "4i", 0.002, 0, 0.3317], ["Nb", "4i", 0.325, 0, 0.1159], ["Nb", "4i", 0.3273, 0, 0.7663], ["Nb", "4i", 0.3372, 0, 0.4469]], "relaxed_in": "r²SCAN", "starting_structure": "a guess, made by putting other elements into another crystal's structure, and relaxing or resizing it with learned potentials", "slab": {"atoms": 45, "thickness_A": 11.8, "surface_cell": {"a": 5.52, "b": 12.79, "gamma": 87.5}}}, "values": {"surface_energy_J_per_m2": 2.15, "work_function_eV": 4.53, "tensile_surface_stress_averaged_over_directions_N_per_m": 2.3, "outer_atoms_move_out_from_slab_middle_A": {"Nb": -0.12, "Hf": 0.02}}, "ground_state": {"method": "r²SCAN", "program": "dft", "energy_above_hull_meV_per_atom": 20, "magnetic_order": "none"}, "run_times": {"this_property": ["The learned potential PET-OMat, first guess at the structure, which DFT may not use (9 atoms): 11 s on 4 vCPUs (AMD EPYC).", "The learned potential PET-OMat, screening and relaxations of candidate slabs, 3 runs (at most 112 atoms): from 29 s (1 face) to 4.0 min (19 faces) on 16 vCPUs (AMD EPYC), summing to 5.3 min.", "r²SCAN relaxation in a fixed cell, 3 runs (45 atoms, cell with vacuum): from 2.0 min (22 k-points, 6 steps) to 2.7 min (21 k-points, 7 steps) on 16 vCPUs (Intel Xeon), summing to 7.4 min.", "r²SCAN single point, 6 runs: from 58 s (9 atoms, 1,400 k-points) to 2.1 min (9 atoms, 1,428 k-points) on 16 vCPUs, summing to 9.0 min.", "Together these used 5.8 vCPU-hours.", "These runs were for 3 cuts of its faces together."]}}